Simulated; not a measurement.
{"formula": "MoS2", "space_group": "R3m", "property": "phonon spectrum", "method": {"name": "harmonic phonons by finite displacements in r²SCAN+rVV10", "program": "The DFT code for the forces and phonopy 4.13 for the interpolation, with our own scripts for the force constants and sums", "known_error": "In our tests of r²SCAN on insulators without moments, the highest optical frequency at Γ, without any longitudinal shift, was typically 1.3% from the measured one (91 crystals) and the entropy at 298 K 1.2% (62), with nine in ten within about 6 and 4%, but one soft polar mode was 30% too low."}, "notes": ["The force constants are from frozen waves at 8 distinct wavevectors, on a superlattice that is at least 12 Å across.", "The LO–TO splitting is from Born charges and ε∞ found by perturbation theory with r²SCAN.", "The optical frequencies at Γ are without the shift of the longitudinal modes.", "The sums over the modes are given whether or not the crystal survives to each temperature, and leave out anharmonicity and thermal expansion.", "An instability between the calculated wavevectors could be missed, as could a weak one to a uniform strain.", "The Debye temperature is that of a Debye spectrum with the same mean frequency, and can lie far from the usual one, which rests on the sound waves.", "The dispersion's lines are in the reciprocal axes of the conventional cell, and run from Γ up to the wave that doubles the primitive cell. A point with * is interpolated, which is least sure for the lowest branches, and can make a real mode imaginary. At ζ = 0 the longitudinal modes have their shift for that direction.", "Wavevectors q are in the reciprocal axes of the conventional cell."], "caution": "Some of these results are doubtful; see the notes after them.", "structure": {"cell": {"a": 3.175, "c": 18.585}, "sites": [["Mo", "3a", 0, 0, 0], ["S", "3a", 0, 0, 0.2497], ["S", "3a", 0, 0, 0.417]], "relaxed_in": "r²SCAN+rVV10", "starting_structure": "a measured one from the Crystallography Open Database"}, "values": {"has_imaginary_modes": false, "highest_frequency_cm-1": 474, "optical_frequencies_at_gamma_cm-1": [288, 288, 384, 384, 416, 469], "highest_longitudinal_frequency_at_gamma_cm-1": 471, "frequencies_at_zone_boundary_cm-1": {"q = (0, 0, 3/2)": [31, 31, 52, 284, 284, 385, 385, 410, 474], "q = (1/2, 0, 1/2)": [158, 175, 238, 311, 333, 364, 364, 388, 412], "q = (0, 1/2, 1)": [162, 182, 235, 307, 337, 362, 366, 389, 408]}, "dispersion_cm-1": {"(ζ, 0, 0)": {"ζ = 0": [0, 0, 0, 288, 288, 384, 385, 416, 469], "ζ = 3/8*": [147, 155, 227, 308, 337, 357, 368, 394, 414], "ζ = 3/4": [92, 115, 181, 299, 329, 364, 377, 412, 426], "ζ = 9/8*": [51, 69, 102, 288, 301, 377, 383, 412, 459], "ζ = 3/2": [162, 182, 235, 307, 337, 362, 366, 389, 408]}, "(ζ, ζ, 0)": {"ζ = 0": [0, 0, 0, 288, 288, 384, 385, 416, 469], "ζ = 1/6*": [115, 141, 192, 307, 331, 355, 378, 411, 415], "ζ = 1/4": [171, 189, 219, 324, 334, 350, 376, 381, 404], "ζ = 1/3*": [188, 190, 241, 322, 342, 346, 369, 379, 396], "ζ = 1/2": [162, 182, 235, 307, 337, 362, 366, 389, 408]}, "(0, 0, ζ)": {"ζ = 0": [0, 0, 0, 288, 288, 384, 384, 416, 471], "ζ = 3/8*": [12, 12, 20, 287, 287, 384, 384, 415, 471], "ζ = 3/4*": [22, 22, 37, 286, 286, 384, 384, 413, 473], "ζ = 9/8*": [29, 29, 48, 285, 285, 385, 385, 411, 474], "ζ = 3/2": [31, 31, 52, 284, 284, 385, 385, 410, 474]}}, "density_of_states": {"bin_width_cm-1": 25, "percent_of_modes": [0, 1, 2, 2, 3, 4, 7, 7, 3, 4, 0, 3, 10, 11, 14, 14, 12, 1, 1]}, "mean_frequency_cm-1": 296, "mean_frequency_by_element_cm-1": {"Mo": 246, "S": 321}, "debye_temperature_of_the_mean_frequency_K": 568, "widest_gap_cm-1": 43, "branch_groups": [{"branches": 3, "range_cm-1": [0, 241], "kinetic_energy_percent": {"Mo": 63, "S": 37}}, {"branches": 6, "range_cm-1": [284, 474], "kinetic_energy_percent": {"S": 82, "Mo": 18}}], "zero_point_energy_meV_per_atom": 55.1, "vibrational_free_energy_meV_per_atom": {"50 K": 55, "100 K": 54, "200 K": 45, "298 K": 27, "600 K": -64, "1000 K": -243}, "vibrational_entropy_J_per_K_mol_atoms": {"50 K": 1.1, "100 K": 4.3, "200 K": 13.0, "298 K": 20.7, "600 K": 36.5, "1000 K": 48.8}, "isochoric_heat_capacity_J_per_K_mol_atoms": {"50 K": 2.3, "100 K": 8.0, "200 K": 17.1, "298 K": 20.8, "600 K": 23.8, "1000 K": 24.5}, "isochoric_specific_heat_at_298_K_J_per_g_K": 0.39, "mean_on_site_force_constant_N_per_m": {"Mo": 420, "S": 210}, "rms_displacement_along_one_axis_at_298_K_Å": {"Mo": 0.065, "S": 0.076}, "rms_displacement_along_one_axis_at_0_K_Å": {"Mo": 0.032, "S": 0.044}, "rms_displacement_by_axis_at_298_K_Å": {"Mo": {"c": 0.078, "perpendicular to c": 0.058}, "S": {"c": 0.082, "perpendicular to c": 0.072}}}, "measured": ["Measured on MoS2 (P63/mmc): Debye temperature 290 K (calorimetric, Debye fit near T = 0.3 theta).", "Measured on MoS2 (P63/mmc): Debye temperature 290 K.", "Measured on MoS2 (P63/mmc): Debye temperature 290 K (calorimetric, fit at T near theta/2).", "Measured on MoS2 (P63/mmc): heat capacity 15.2 cal/(mol K) (298 K).", "Measured on MoS2 (P63/mmc): heat capacity 63.56 J/(mol K), or 21.19 J/(K·mol of atoms) (298 K).", "Measured on MoS2 (molybdenite, C7, P63/mmc): heat capacity 63.6 J/(mol K) (298.15 K).", "Measured on MoS2 (P63/mmc): highest zone-centre phonon 470 cm⁻¹ (300 K, infrared reflectivity).", "Measured on MoS2 (molybdenite, C7, P63/mmc): standard entropy 62.6 J/(mol K) (298.15 K).", "Measured on MoS2 (P63/mmc): standard entropy 15.1 cal/(mol K) (298 K).", "Measured on MoS2 (molybdenite, P63/mmc): standard entropy 62.6 J/(mol K) (298 K)."], "ground_state": {"method": "r²SCAN+rVV10", "program": "dft", "energy_above_hull_meV_per_atom": 0, "magnetic_order": "none"}, "notes_on_the_results": {"notes": ["The zone's boundary is listed only where a wave doubles the cell. The softest mode there has 61% of its kinetic energy on Mo and 39% on S, and moves the atoms mostly perpendicular to c.", "The displacements are rough, since they rest on long waves that slide layers, chains or molecules past one another.", "The remaining notes are on the crystal's structure and ground state.", "At its size, the gap in r²SCAN+rVV10 is typically 20 to 40% too narrow, by our tests, and can be under half the real one."]}, "run_times": {"this_property": ["r²SCAN+rVV10 single point, 22 runs: from 31 s (3 atoms, 512 k-points) to 85 s (6 atoms, 256 k-points) on 4 vCPUs, summing to 25 min.", "r²SCAN+rVV10 single point, 22 runs (12 atoms, 128 k-points): 26 to 63 s each on 16 vCPUs, summing to 14 min.", "r²SCAN DFPT permittivity and Born charges with their ground state (3 atoms, 338 k-points, 2,704-point k-mesh for the field's response in a reduced basis): 88 s on 16 vCPUs (AMD EPYC).", "phonopy, phonon spectrum and thermal properties from given force constants (3 atoms): 1 s on 4 vCPUs (AMD EPYC).", "phonopy, phonon density of states from given force constants (3 atoms): 2 s on 4 vCPUs (AMD EPYC).", "phonopy, phonon dispersion from given force constants (3 atoms): 1 s on 4 vCPUs (AMD EPYC).", "Together these used 5.9 vCPU-hours."]}}